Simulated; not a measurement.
{"material": "P4₂/mnm RuO₂(100) on Fm-3m Co₂FeAl(110)", "family": "joints between two conductors", "design": {"substrate": "Co2FeAl", "film": "RuO2", "fit": 1}, "method": "One abrupt interface between two stoichiometric slabs in vacuum, at 0 K, with the film strained to the substrate. Indices are on the axes of each space group's standard setting. Each crystal was relaxed beforehand in r²SCAN+rVV10 in VASP. The learned potential PET-MAD ranked its faces and endings, and with D3 chose the arrangement, and but for magnetic metals and some other magnets set the film's thinning and inner displacements and each slab's far face, which DFT holds as they are. r²SCAN+rVV10 in our DFT code (PAW, 480 eV, dipole correction) relaxed up to 6 Å on each side of the interface, and the same atoms of each slab alone, for up to three pairs of endings. The values are those of the pair with the highest work of separation less the cost of its two cuts, which is the potential's less what the bare slabs gain in DFT. RuO₂, which isn't taken to be a magnet, has no spin as a bare slab in those relaxations. Where that lowers it, the joined cell is also started from the lowest slab's spins, in both directions. Each cell's lowest state counts, and those single points give the energies and the levels.", "check_against_measurements": {"summary": "The works were compared with published values for 30 pairs. The 6 pairs of solid elements, whose values rest on estimated surface energies, were 0.27 J/m² off (root mean square), but the 24 of a metal on a carbide, nitride or boride, mostly measured as liquid drops and then raised by 28% (the median by which the solid metals' calculated surface energies exceed their liquids' measured surface tensions), were 1.3 J/m² too high on average, and their differences hardly beat predicting none (1.15 against 1.26 J/m²). The work functions of 41 faces, nearly all of elements, were 0.31 eV off, and 0.11 eV too low on average. Works between other compounds, and the distance, are unchecked. About a fifth of the library was added after this comparison: most of its magnets, ordered alloys and semimetals, every crystal of over 24 atoms, and those with Pr, Nd or a noble gas.", "properties": {"work of separation": {"bar": "missed, with an error in a change of 1.18 J/m², against a bar of 0.45 and 1.44 for predicting no change", "least_change_taken_as_resolved": "1.45 J/m²"}, "contact potential": {"bar": "missed, with an error in a change of 0.41 eV, against a bar of 0.30 and 0.82 for predicting no change", "least_change_taken_as_resolved": "0.45 eV"}}}, "warnings": ["Nothing tests how far the two crystals would react in time, or whether this interface could be grown. Other faces, endings or oxygen contents can give very different values."], "caution": "Some of these results are doubtful; see the notes after them.", "substrate": {"formula": "Co2FeAl", "space_group": "Fm-3m", "lattice_lengths_A": [5.644, 5.644, 5.644], "face": "(110)", "cells_in_the_ending": 1, "outer_planes_before_relaxing": "Co₂FeAl, Co₂FeAl at 2.0 Å", "on_the_relaxed_bare_face": "each element's outermost atom lies at a depth of 0.0 Å for Al, 0.1 Å for Co and 0.1 Å for Fe", "bare_work_function_eV": 4.86}, "film": {"formula": "RuO2", "space_group": "P4_2/mnm", "lattice_lengths_A": [4.469, 4.469, 3.11], "face": "(100)", "cells_in_the_ending": 1, "outer_planes_before_relaxing": "O, Ru at 0.9 Å, O at 1.7 Å, O at 2.2 Å", "on_the_relaxed_bare_face": "each element's outermost atom lies at a depth of 0.0 Å for O and 0.9 Å for Ru", "note": "The lattice lengths are the unstrained crystal's, and the bare levels the strained film's.", "bare_work_function_eV": null}, "fit": "3 cells of RuO₂(100) on 2 of Co₂FeAl(110), with [01-1] along [001], in 45.0 Å² and 102 atoms; the film is strained by +4.8% and +3.1% in the plane and −5.2% along its normal", "values": {"work_of_separation_J_per_m2": 3.35, "shortest_distance_across_A": 1.82, "contact_potential_eV": null}, "standard_errors": {}, "definitions": {"work_of_separation_J_per_m2": "The energy to part the interface into two relaxed slabs, with the film still strained.", "shortest_distance_across_A": "The shortest distance between an atom of the substrate and one of the film.", "contact_potential_eV": "The film's work function less the substrate's, on the bare faces that join."}, "search": ["the learned potential PET-MAD, with D3's dispersion, relaxed 32 placings, and has a work of separation of 3.31 J/m² for this one", "Co₂FeAl ends, before relaxing and in one cell of its face, in Co₂FeAl, Co₂FeAl at 2.0 Å", "RuO₂ ends, before relaxing and in one cell of its face, in O, Ru at 0.9 Å, O at 1.7 Å, O at 2.2 Å", "the potential has no spin, and was given Ni in place of Co and Cr in place of Fe", "in the search, ferromagnetic Co₂FeAl kept its bulk's structure throughout"], "other_endings": [], "bonding": "shortest distance across 1.82 Å (O–Al, the film's atom first); contacts within 1.17 times their covalent radii and 0.7 Å of both atoms' shortest: O–Al 4.4 per nm² at 1.82–1.84 Å, O–Co 8.9 per nm² at 1.89–2.03 Å, O–Fe 4.4 per nm² at 2.10–2.18 Å, Ru–Fe 2.2 per nm² at 2.40 Å, Ru–Co 4.4 per nm² at 2.43–2.55 Å", "structure": {"cell_A": [[0.0, 5.644, 0.0], [-7.981, 0.0, 0.0], [0.0, 0.0, 38.4]], "symbols": "Co Co Fe Al Co Co Fe Al Co Co Fe Al Co Co Fe Al Co Co Fe Al Co Co Fe Al Co Co Fe Al Co Co Fe Al Co Co Fe Al Co Co Fe Al Co Co Fe Al Co Co Fe Al O Ru O O Ru O O Ru O O Ru O O Ru O O Ru O O Ru O O Ru O O Ru O O Ru O O Ru O O Ru O O Ru O O Ru O O Ru O O Ru O O Ru O O Ru O", "substrate_atoms": 48, "positions_from_the_learned_potential_A": [[-3.99, 4.23, 7.35], [-3.99, 1.41, 7.35], [-2.0, 2.82, 7.35], [-2.0, 0.0, 7.35], [-2.0, 1.41, 9.35], [-2.0, 4.23, 9.35], [-3.99, 0.0, 9.35], [-3.99, 2.82, 9.35], [-3.99, 4.23, 11.35], [-3.99, 1.41, 11.35], [-2.0, 2.82, 11.35], [-2.0, 0.0, 11.35], [-2.0, 1.41, 13.34], [-2.0, 4.23, 13.34], [-3.99, 0.0, 13.34], [-3.99, 2.82, 13.34], [-3.99, 4.23, 15.34], [-3.99, 1.41, 15.34], [-2.0, 2.82, 15.34], [-2.0, 0.0, 15.34], [-2.0, 1.41, 17.33], [-2.0, 4.23, 17.33], [-3.99, 0.0, 17.33], [-3.99, 2.82, 17.33], [0.0, 4.23, 7.35], [0.0, 1.41, 7.35], [-5.99, 2.82, 7.35], [-5.99, 0.0, 7.35], [-5.99, 1.41, 9.35], [-5.99, 4.23, 9.35], [0.0, 0.0, 9.35], [0.0, 2.82, 9.35], [0.0, 4.23, 11.35], [0.0, 1.41, 11.35], [-5.99, 2.82, 11.35], [-5.99, 0.0, 11.35], [-5.99, 1.41, 13.34], [-5.99, 4.23, 13.34], [0.0, 0.0, 13.34], [0.0, 2.82, 13.34], [0.0, 4.23, 15.34], [0.0, 1.41, 15.34], [-5.99, 2.82, 15.34], [-5.99, 0.0, 15.34], [-5.99, 1.41, 17.33], [-5.99, 4.23, 17.33], [0.0, 0.0, 17.33], [0.0, 2.82, 17.33], [-0.58, 5.25, 31.05], [-1.59, 0.99, 30.15], [-7.68, 0.84, 29.32], [-2.4, 5.5, 28.89], [-1.54, 3.89, 28.02], [-0.7, 2.26, 27.18], [-0.7, 5.08, 26.75], [-1.54, 1.06, 25.91], [-7.71, 0.82, 25.06], [-2.38, 5.52, 24.63], [-1.54, 3.89, 23.79], [-0.7, 2.26, 22.96], [-0.7, 5.07, 22.51], [-1.54, 1.08, 21.68], [-7.7, 0.82, 20.89], [-2.3, 5.56, 20.3], [-1.49, 3.86, 19.62], [-0.82, 2.07, 18.77], [-3.24, 1.49, 31.05], [-4.25, 2.87, 30.15], [-2.36, 2.72, 29.32], [-5.06, 1.74, 28.89], [-4.2, 0.12, 28.02], [-3.36, 4.14, 27.18], [-3.36, 1.32, 26.75], [-4.2, 2.94, 25.91], [-2.38, 2.7, 25.06], [-5.04, 1.76, 24.63], [-4.2, 0.13, 23.79], [-3.36, 4.15, 22.94], [-3.37, 1.32, 22.5], [-4.19, 2.98, 21.66], [-2.38, 2.71, 20.85], [-4.99, 1.81, 20.28], [-4.12, 0.19, 19.55], [-3.4, 4.05, 18.59], [-5.9, 3.37, 31.05], [-6.91, 4.75, 30.15], [-5.02, 4.6, 29.32], [-7.72, 3.62, 28.89], [-6.86, 2.01, 28.02], [-6.02, 0.38, 27.18], [-6.02, 3.2, 26.75], [-6.86, 4.83, 25.91], [-5.05, 4.58, 25.06], [-7.7, 3.64, 24.63], [-6.86, 2.02, 23.79], [-6.01, 0.39, 22.95], [-6.01, 3.2, 22.49], [-6.84, 4.85, 21.67], [-5.03, 4.61, 20.76], [-7.64, 3.64, 20.36], [-6.86, 1.95, 19.6], [-6.68, 0.06, 18.54]], "relaxed_positions_A": [[-3.99, 4.23, 7.35], [-3.99, 1.41, 7.35], [-2.0, 2.82, 7.35], [-2.0, 0.0, 7.35], [-2.0, 1.41, 9.35], [-2.0, 4.23, 9.35], [-3.99, 0.0, 9.35], [-3.99, 2.82, 9.35], [-3.99, 4.23, 11.35], [-3.99, 1.41, 11.35], [-2.0, 2.82, 11.35], [-2.0, 0.0, 11.35], [-1.99, 1.42, 13.33], [-1.99, 4.23, 13.33], [-3.99, -0.0, 13.33], [-3.99, 2.82, 13.32], [-3.98, 4.2, 15.33], [-3.98, 1.42, 15.33], [-1.99, 2.81, 15.33], [-1.99, 0.02, 15.28], [-2.0, 1.37, 17.32], [-1.99, 4.28, 17.25], [-3.91, 0.02, 17.19], [-4.01, 2.75, 17.42], [0.0, 4.23, 7.35], [0.0, 1.41, 7.35], [-5.99, 2.82, 7.35], [-5.99, 0.0, 7.35], [-5.99, 1.41, 9.35], [-5.99, 4.23, 9.35], [0.0, 0.0, 9.35], [0.0, 2.82, 9.35], [0.0, 4.23, 11.35], [0.0, 1.41, 11.35], [-5.99, 2.82, 11.35], [-5.99, 0.0, 11.35], [-5.98, 1.42, 13.36], [-5.99, 4.23, 13.36], [0.01, 0.0, 13.34], [0.01, 2.82, 13.36], [-0.0, 4.25, 15.38], [0.02, 1.41, 15.39], [-5.97, 2.84, 15.38], [-5.97, -0.01, 15.32], [-5.93, 1.38, 17.36], [-5.99, 4.28, 17.45], [-0.05, -0.04, 17.37], [0.03, 2.85, 17.35], [-0.71, 5.25, 31.06], [-1.72, 0.99, 30.17], [-7.81, 0.84, 29.33], [-2.53, 5.5, 28.9], [-1.67, 3.88, 28.04], [-0.83, 2.26, 27.19], [-0.83, 5.08, 26.76], [-1.67, 1.06, 25.92], [-7.84, 0.82, 25.07], [-2.51, 5.52, 24.65], [-1.68, 3.87, 23.8], [-0.84, 2.24, 22.94], [-0.85, 5.06, 22.51], [-1.69, 1.06, 21.67], [-7.85, 0.82, 20.86], [-2.5, 5.57, 20.3], [-1.66, 3.88, 19.62], [-0.9, 2.11, 18.75], [-3.37, 1.49, 31.06], [-4.38, 2.87, 30.17], [-2.49, 2.72, 29.33], [-5.19, 1.73, 28.9], [-4.33, 0.12, 28.04], [-3.49, 4.14, 27.19], [-3.49, 1.31, 26.76], [-4.33, 2.94, 25.92], [-2.52, 2.7, 25.07], [-5.17, 1.76, 24.65], [-4.34, 0.11, 23.8], [-3.5, 4.13, 22.93], [-3.51, 1.3, 22.52], [-4.33, 2.95, 21.67], [-2.54, 2.68, 20.82], [-5.15, 1.79, 20.33], [-4.37, 0.16, 19.55], [-3.5, 4.04, 18.59], [-6.03, 3.37, 31.06], [-7.04, 4.75, 30.17], [-5.15, 4.6, 29.33], [-7.85, 3.62, 28.9], [-6.99, 2.0, 28.04], [-6.15, 0.37, 27.19], [-6.15, 3.19, 26.76], [-6.99, 4.82, 25.92], [-5.18, 4.58, 25.07], [-7.84, 3.64, 24.65], [-7.0, 2.0, 23.8], [-6.15, 0.37, 22.94], [-6.16, 3.18, 22.51], [-6.99, 4.84, 21.67], [-5.17, 4.55, 20.8], [-7.81, 3.68, 20.34], [-6.99, 1.98, 19.6], [-6.4, 0.12, 18.7]], "largest_force_eV_per_A": 0.062}, "spins_of_the_non_magnet": ["from the spins that it had in the joined cell, RuO₂'s bare slab keeps up to 1.2 µB on Ru, by Hirshfeld's partition, and 0.0 µB in all, and lies 0.43 J/m² below its state with no spin", "from that slab's spins, the joined cell gains 0.02 J/m²"], "notes_on_the_results": {"warnings": ["The atoms weren't relaxed again with those spins, and only a few collinear starts were tried. r²SCAN often favours magnetism too much, and the real crystal may have none.", "These values can't be compared with those of a calculation that gives RuO₂ no spin.", "The comparison with measurements was made on an earlier build than these single points, and wasn't repeated on theirs."], "why_null": "Values of bare_work_function_eV and contact_potential_eV that aren't known to be sound are left out."}, "run_times": ["structure search with the learned potential PET-MAD and D3 (102 atoms): 176 s on 16 vCPUs (Intel Xeon).", "r²SCAN+rVV10 relaxation of a slab in our DFT code, 3 runs (48 to 102 atoms): 35 to 1,382 s each on 16 vCPUs (AMD EPYC, Intel Xeon).", "r²SCAN+rVV10 single point of a slab in our DFT code, 3 runs (48 to 102 atoms): 34 to 542 s each on 16 vCPUs (AMD EPYC).", "r²SCAN+rVV10 single point of a slab in our DFT code (54 atoms): 78 s on 8 vCPUs (AMD EPYC).", "r²SCAN+rVV10 single point of a slab, with spin, in our DFT code, 2 runs (54 atoms): 210 to 269 s each on 16 vCPUs (AMD EPYC, Intel Xeon).", "r²SCAN+rVV10 single point of a slab, with spin, in our DFT code, 3 runs (102 atoms): 240 to 679 s each on 32 vCPUs (AMD EPYC, Intel Xeon).", "r²SCAN+rVV10 single point of a slab, with spin, in our DFT code (48 atoms): 58 s on 8 vCPUs (AMD EPYC)."]}